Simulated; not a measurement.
{"formula": "Ca2Bi", "space_group": "I4/mmm", "property": "Bader charges", "method": {"name": "r²SCAN+rVV10, with Bader's analysis of the density", "program": "our DFT code", "known_error": "In our tests on over 100 crystals, our DFT code's and VASP's mean charges of an element differed by 0.01 e in the median, and by about 0.3 e at most, in perchlorates, where our DFT code's match a calculation with all the electrons."}, "notes": ["Sites are numbered by element in the order of the structure's list, and are given only where an element's atoms differ by 0.05 e or more.", "A Bader charge is not an oxidation state: in a salt it's usually smaller, and in an alloy it also counts how the atoms share the space.", "Our own script averages the atoms' charges, and gives any maximum of the density on a bond between two like atoms of a non-metal or metalloid to those atoms.", "The values leave out spin–orbit coupling.", "The remaining notes are on the crystal's structure and ground state.", "The ground state's two gaps alone don't show whether spin–orbit coupling has inverted the bands.", "Without spin–orbit coupling, the gap in r²SCAN+rVV10 of a compound of Pb, Bi or Po can be far wider than the real one, as it is in PbTe and Bi₂Te₃."], "values": {"mean_charges_e": {"Ca": 1.28, "Bi": -2.13}, "charges_of_unlike_sites_e": {"Ca1": 1.19, "Ca2": 1.37}, "mean_basin_volumes_Å3": {"Ca": 17.1, "Bi": 58.0}, "electrons_outside_the_atoms_per_formula_unit": 0.43}, "structure": {"cell": {"a": 4.813, "c": 16.887}, "sites": [["Ca", "4c", 0, 0.5, 0], ["Ca", "4e", 0, 0, 0.174], ["Bi", "4e", 0, 0, 0.3635]], "relaxed_in": "r²SCAN+rVV10", "starting_structure": "a calculated one from the Materials Project"}, "ground_state": {"method": "r²SCAN+rVV10", "program": "our DFT code", "energy_above_hull_meV_per_atom": 0, "magnetic_order": "none"}, "notes_on_the_results": {"notes": ["The density has maxima away from the nuclei, whose 0.43 electrons per formula unit belong to no atom.", "The basins leave out 6% of the cell, where the density is under 0.001 electrons per bohr³ or belongs to no atom."]}, "run_times": {"this_property": ["Our DFT code, r²SCAN+rVV10 single point with Bader charges (6 atoms, 243 k-points): 11 s on 4 vCPUs (AMD EPYC)."]}}